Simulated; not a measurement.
{"formula": "CaV2O6", "space_group": "C2/m", "property": "refractive index and optical absorption", "method": {"name": "r²SCAN by independent particles, moved to HSE06's gap, without excitons, local fields, phonons or spin–orbit coupling", "program": "dft", "known_error": "In our tests on 54 crystals with direct gaps over 1.2 eV, it missed the refractive index measured below the gap by 3% on average, while Abbe numbers were about a quarter too high, and absorption near the edge was often only half the measured."}, "notes": ["The onsets share the error of HSE06's gap. In our tests on 35 oxides of early transition metals to which it gave over 4 eV, HSE06's gap was always wider than the measured one, mostly an edge of absorption, by 1.0 eV on average.", "Coordinates of k are in the reciprocal axes of the conventional cell.", "The remaining notes are on the crystal's structure and ground state.", "A crystal with this formula and space group has been made, but this one began from another, predicted structure, and needn't have the same arrangement of atoms.", "In our tests on thirteen oxides of pentavalent V, the gap in r²SCAN was from 13% narrower than the measured one to 30% wider, and more often wider."], "caution": "The crystal's structure or ground state is in some doubt; see the notes after the results.", "structure": {"cell": {"a": 10.111, "b": 3.636, "c": 7.131, "beta": 103.51}, "sites": [["Ca", "2a", 0, 0, 0], ["V", "4i", 0.2362, 0, 0.6712], ["O", "4i", 0.0901, 0, 0.7282], ["O", "4i", 0.246, 0, 0.3964], ["O", "4i", 0.36, 0, 0.874]], "relaxed_in": "r²SCAN", "starting_structure": "a calculated one from the Alexandria database"}, "values": {"refractive_index_at_long_wavelengths": 1.99, "electronic_permittivity": 3.96, "refractive_index_at_589_nm": 2.05, "refractive_index_at_589_nm_by_polarisation": {"along b": 2.0, "along c": 2.02, "perpendicular to the bc plane": 2.12}, "birefringence_at_long_wavelengths": 0.123, "birefringence_at_589_nm": 0.12, "abbe_number": 23, "onset_of_direct_absorption_at_1_per_μm_eV": 4.54, "onset_above_band_gap_eV": 0.03, "onset_of_direct_absorption_at_10_per_μm_eV": 4.72, "direct_absorption_at_589_nm_per_μm": 0, "efficiency_of_an_ideal_solar_cell_0.5_μm_thick_by_direct_absorption_percent": 0.0}, "ground_state": {"method": "r²SCAN", "program": "dft", "energy_above_hull_meV_per_atom": 0, "magnetic_order": "none"}, "notes_on_the_results": {"notes": ["Every transition is moved up by 1.30 eV, which makes the least direct gap 4.53 eV, as in HSE06. The band gap in HSE06 is 4.51 eV, and without phonons nothing is absorbed between the two.", "The transition across r²SCAN's least direct gap, at the zone-boundary point k = (1, 0, 0), is weak: its Kane energy 2|p|²/m is 0.41 eV, as a mean over polarisations. The first transition at that point whose mean Kane energy is 1 eV or more lies 1.70 eV higher.", "Some polarisation reaches 1 per μm at 4.53 eV, and at 4.69 eV all of them do, a spread of 0.16 eV. The first polarisation lies along b and the last at 23° from c, 90° apart.", "Up to 12 eV, the mean ε₂, smoothed, has peaks of 3.8 at 5.5 eV, 7.4 at 6.5 eV, 6.5 at 7.2 eV and 4.4 at 9.2 eV.", "The remaining notes are on the crystal's structure and ground state.", "Only estimates put some other structures of this formula higher, so one may still be lower. They rest partly on stored DFT results in the DFT code's r²SCAN and the DFT code's r²SCAN+rVV10, shifted by a fit to the scale of the DFT code's r²SCAN, and partly on a structure that a learned potential relaxed, and DFT didn't."]}, "run_times": {"this_property": ["HSE06 single point with band energies (9 atoms, 50 k-points, bands at 6 k-points): 8 s on 16 vCPUs (Intel Xeon).", "r²SCAN single point with independent-particle optics, 2 runs (9 atoms, 144 k-points): 13 s (1 k-point for the optics, 30 empty bands) and 3.3 min (43 empty bands) on 4 vCPUs.", "Together these used 16 vCPU-minutes."]}}